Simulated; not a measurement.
{"formula": "MgNi2H3", "space_group": "Cmce", "property": "plasma frequency and Fermi velocity", "method": {"name": "r²SCAN", "program": "The DFT code and BoltzTraP2 26.3.1", "known_error": "In our tests on 28 metals, its plasma frequencies missed the measured ones by 13% in the median and were mostly too high, most of all in the magnets Fe and FeSn, at 1.7 and 2.6 times the measured."}, "notes": ["BoltzTraP2 interpolated the bands from 372 irreducible k-points. The sums over the Fermi surface are at 300 K, without spin–orbit coupling. The plasma frequency is Drude's, unscreened. All electrons are taken to have one mean free path λ, which isn't calculated. Correlations that make electrons heavier are left out."], "values": {"plasma_frequency_eV": 4.02, "rms_fermi_velocity_1e5_m_per_s": 5.07, "resistivity_times_mean_free_path_1e-16_ohm_m2": 16.2, "lowest_plasma_frequency_eV": 3.36, "highest_plasma_frequency_eV": 4.49, "resistivity_times_mean_free_path_along_best_axis_1e-16_ohm_m2": 13.5, "resistivity_times_mean_free_path_along_worst_axis_1e-16_ohm_m2": 23.1}, "structure": {"cell": {"a": 4.461, "b": 8.764, "c": 4.643}, "sites": [["Mg", "4a", 0, 0, 0], ["Ni", "8f", 0, 0.1847, 0.4483], ["H", "4b", 0.5, 0, 0], ["H", "8e", 0.25, 0.2878, 0.25]], "relaxed_in": "r²SCAN", "starting_structure": "a calculated one from the Open Quantum Materials Database"}, "ground_state": {"method": "r²SCAN", "program": "dft", "energy_above_hull_meV_per_atom": 0, "magnetic_order": "none"}, "notes_on_the_results": {"notes": ["The plasma frequency is 4.49 eV along a, 4.12 along c and 3.36 along b, with a root mean square of 4.02. On their own k-mesh, these sums have 0.18 states per eV and atom at the Fermi level.", "The resistivity times λ is 13.5 × 10⁻¹⁶ Ω m² along a, 14.8 along c and 23.1 along b, with a harmonic mean of 16.2."]}, "run_times": {"this_property": ["r²SCAN single point with band energies, 3 runs (12 atoms, 560 k-points): from 7 s (bands at 156 k-points) to 10 s (bands at 320 k-points) on 16 vCPUs (AMD EPYC), summing to 27 s.", "BoltzTraP2, band interpolation and Boltzmann transport, 2 runs (12 atoms, 4 bands): 5 s (156 irreducible k-points) and 6 s (372 irreducible k-points) on 4 vCPUs (Intel Xeon).", "Together these used 7.9 vCPU-minutes."]}}